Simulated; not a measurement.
{"material": "amorphous Ga₀.₆Lu₀.₄O₁.₅ on 4H-SiC", "family": "amorphous insulators on GaN and silicon carbide", "design": {"channel": "4H-SiC", "host": "Ga", "guest": "Lu", "share": 0.4, "nitrogen": 0}, "what": "one cell of amorphous Ga₀.₆Lu₀.₄O₁.₅", "formula": "Ga28Lu18O69", "method": "Quenched from the melt with the learned potential PET-MAD, which also gave the vibrations, and relaxed with its cell in r²SCAN (our DFT code). The gap with vibrations is from one snapshot, so its difference from the gap at rest is noisy. A gap is at Γ. It passes over one filled level for every 20 anions, and up to as many empty ones that are spread over fewer than ten atoms. The optical permittivity is from r²SCAN in VASP.", "check_against_measurements": {"summary": "Barriers for holes were compared with 18 photoemission values from three groups, mostly of simple oxides on GaN. A change of insulator within one group's values was 0.63 eV off, against 1.03 eV for predicting no change, but among the metal oxides alone it was hardly better than predicting no change. Barriers for electrons failed the same check (1.6 eV off, no better than no change), and oxynitrides, the interface's own dipole and the other properties are unchecked.", "properties": {"barrier for holes": {"bar": "missed, with an error in a change of 0.63 eV, where 0.5 was allowed and predicting no change gives 1.03", "least_change_taken_as_resolved": "0.65 eV"}}, "failed": {"barrier for electrons": "an error in a change of 1.63 eV, against a bar of 0.50 and 1.60 for predicting no change"}}, "known_limit": "Against 12 measured cases on GaN and SiC, ten of this method's conduction edges were within about 0.8 eV, as often high as low. MgO's was about 3 eV too low, and that of an oxide of Al and Ti 1.5 eV too high. So a change in the barrier for electrons between insulators was no better than predicting none.", "caveats": ["By our own rule, a cell is partly crystallised if its cations' strongest Bragg peak is over half a perfect crystal's. Glassy ones have 0.15 to 0.4 of it, and some lie between.", "The hybrid's gaps of these glasses can miss those of real films by about 2 eV either way. Silica's is 9.9 eV against a measured 8.9 (Afanas'ev and Stesmans, 2000), and MgO's barriers on GaN are 2.3 eV for holes and 0.1 for electrons, against a measured 1.2 and 2.8 (Supardan and colleagues, 2019)."], "quench_ps": 15.0, "partly_crystallised": false, "density_g_cm3": 6.826, "optical_permittivity_zz": 3.459, "gap_ev": {"r2scan": 3.149, "hse06": 4.321, "dielectric_dependent_pbe0": 5.447, "dielectric_dependent_pbe0_with_vibrations": 5.08}, "cations": {"Ga": {"anions_around": 4.393, "median_bond_angstrom": 1.872}, "Lu": {"anions_around": 6.444, "median_bond_angstrom": 2.236}}, "largest_force_left_ev_angstrom": 0.021, "structure_from_learned_potential": {"lattice_angstrom": [[11.501, 0.0, 0.0], [0.0, 11.501, 0.0], [0.0, 0.0, 11.501]], "sites_fractional": [["O", 0.4818, 0.9992, 0.1967], ["O", 0.269, 0.5706, 0.6373], ["O", 0.6256, 0.3078, 0.7912], ["O", 0.5673, 0.4738, 0.4082], ["Ga", 0.159, 0.4895, 0.3539], ["O", 0.7509, 0.6389, 0.7618], ["O", 0.3549, 0.4499, 0.8746], ["Ga", 0.7784, 0.164, 0.0989], ["Lu", 0.7334, 0.202, 0.6322], ["Ga", 0.6284, 0.7039, 0.6885], ["O", 0.3292, 0.1047, 0.4627], ["Ga", 0.2834, 0.3316, 0.7997], ["Ga", 0.0429, 0.0818, 0.0121], ["O", 0.0222, 0.1885, 0.1317], ["Ga", 0.9896, 0.2751, 0.4512], ["O", 0.9616, 0.4425, 0.1215], ["Ga", 0.0479, 0.3317, 0.1897], ["Lu", 0.7898, 0.4658, 0.0634], ["Ga", 0.8442, 0.1757, 0.8723], ["Ga", 0.0287, 0.9114, 0.4932], ["O", 0.0811, 0.16, 0.3679], ["O", 0.2026, 0.365, 0.1799], ["O", 0.6193, 0.16, 0.0858], ["O", 0.8986, 0.5106, 0.8908], ["Ga", 0.0092, 0.9791, 0.7523], ["Lu", 0.297, 0.4798, 0.0504], ["O", 0.619, 0.1155, 0.3616], ["O", 0.0088, 0.7654, 0.0019], ["O", 0.9102, 0.9914, 0.382], ["O", 0.6379, 0.8694, 0.7068], ["O", 0.5301, 0.7185, 0.838], ["Ga", 0.5339, 0.4202, 0.2611], ["O", 0.7433, 0.8862, 0.2383], ["Lu", 0.3322, 0.9891, 0.0873], ["Lu", 0.757, 0.8579, 0.435], ["O", 0.2063, 0.1983, 0.7343], ["Lu", 0.5639, 0.3195, 0.9836], ["Ga", 0.1342, 0.6457, 0.6073], ["O", 0.2685, 0.1129, 0.214], ["O", 0.8097, 0.655, 0.0717], ["O", 0.9221, 0.7884, 0.4935], ["O", 0.6462, 0.3905, 0.1542], ["O", 0.0799, 0.5913, 0.4615], ["O", 0.3975, 0.6638, 0.3989], ["Ga", 0.1058, 0.8504, 0.2286], ["Lu", 0.4609, 0.8837, 0.7735], ["O", 0.1282, 0.9025, 0.824], ["O", 0.7227, 0.0171, 0.5262], ["O", 0.9865, 0.7444, 0.2539], ["O", 0.5324, 0.7549, 0.1428], ["Lu", 0.6236, 0.684, 0.9914], ["Lu", 0.254, 0.2526, 0.5482], ["Ga", 0.7043, 0.5339, 0.476], ["Lu", 0.8958, 0.7083, 0.8498], ["O", 0.0464, 0.0237, 0.6058], ["Lu", 0.3871, 0.6065, 0.7842], ["O", 0.4565, 0.2711, 0.2806], ["O", 0.2677, 0.402, 0.431], ["O", 0.7908, 0.281, 0.9844], ["O", 0.7432, 0.8341, 0.9426], ["Ga", 0.5844, 0.8784, 0.2268], ["Ga", 0.2236, 0.8783, 0.6918], ["O", 0.746, 0.0845, 0.7861], ["Ga", 0.7457, 0.9265, 0.8063], ["O", 0.563, 0.8685, 0.3868], ["O", 0.3221, 0.0021, 0.7044], ["O", 0.0264, 0.3874, 0.3419], ["O", 0.1454, 0.9236, 0.3665], ["O", 0.8911, 0.8759, 0.7626], ["O", 0.3785, 0.3491, 0.6482], ["O", 0.2364, 0.8325, 0.1355], ["O", 0.8784, 0.2826, 0.747], ["O", 0.6438, 0.4972, 0.9428], ["Ga", 0.7772, 0.105, 0.3952], ["Ga", 0.4992, 0.7511, 0.4831], ["Ga", 0.4938, 0.257, 0.7189], ["Lu", 0.5077, 0.0247, 0.4964], ["O", 0.8163, 0.5827, 0.3721], ["O", 0.5046, 0.605, 0.6391], ["Ga", 0.2942, 0.0846, 0.841], ["Lu", 0.4024, 0.509, 0.5118], ["O", 0.4019, 0.9776, 0.9226], ["Ga", 0.0443, 0.254, 0.7354], ["O", 0.1999, 0.0799, 0.9782], ["Ga", 0.2182, 0.0683, 0.3587], ["O", 0.7311, 0.4335, 0.5961], ["O", 0.0206, 0.9659, 0.1492], ["O", 0.0741, 0.2993, 0.5815], ["Ga", 0.0534, 0.5094, 0.852], ["Lu", 0.3678, 0.6819, 0.2082], ["O", 0.3454, 0.6581, 0.011], ["Ga", 0.5467, 0.1462, 0.2272], ["O", 0.1195, 0.3704, 0.8258], ["O", 0.3942, 0.3069, 0.0555], ["Lu", 0.0206, 0.6135, 0.1184], ["O", 0.1378, 0.5731, 0.9737], ["O", 0.4015, 0.2135, 0.8436], ["O", 0.144, 0.8054, 0.5779], ["O", 0.5509, 0.1598, 0.6123], ["Lu", 0.1968, 0.7591, 0.9469], ["O", 0.0013, 0.1206, 0.8438], ["O", 0.6609, 0.7017, 0.5183], ["O", 0.0453, 0.6326, 0.7455], ["Ga", 0.9483, 0.6614, 0.3998], ["Ga", 0.3229, 0.2626, 0.1897], ["Ga", 0.9781, 0.0827, 0.2606], ["O", 0.3021, 0.7694, 0.7871], ["O", 0.8322, 0.159, 0.2475], ["O", 0.8663, 0.0558, 0.0092], ["Lu", 0.8571, 0.8494, 0.0953], ["O", 0.4218, 0.51, 0.1904], ["O", 0.1812, 0.5911, 0.2276], ["O", 0.444, 0.8617, 0.5821], ["O", 0.8432, 0.2264, 0.4803], ["Lu", 0.7529, 0.4518, 0.7773]]}, "structure_after_r2scan": {"lattice_angstrom": [[11.401, -0.078, 0.158], [-0.078, 11.506, 0.352], [0.158, 0.352, 11.522]], "sites_fractional": [["O", 0.4777, 0.0046, 0.1971], ["O", 0.2708, 0.5713, 0.636], ["O", 0.618, 0.311, 0.7985], ["O", 0.5675, 0.4703, 0.4114], ["Ga", 0.1582, 0.4859, 0.3607], ["O", 0.7606, 0.6451, 0.7495], ["O", 0.3479, 0.4406, 0.8758], ["Ga", 0.7774, 0.1687, 0.1056], ["Lu", 0.7329, 0.2406, 0.6325], ["Ga", 0.6263, 0.7001, 0.6875], ["O", 0.3261, 0.0972, 0.4654], ["Ga", 0.2822, 0.3168, 0.8089], ["Ga", 0.0365, 0.0901, 0.0125], ["O", 0.0157, 0.1977, 0.1262], ["Ga", 0.9918, 0.2623, 0.4538], ["O", 0.9643, 0.4504, 0.1284], ["Ga", 0.0466, 0.3329, 0.1955], ["Lu", 0.7963, 0.4679, 0.0625], ["Ga", 0.8353, 0.1743, 0.8727], ["Ga", 0.026, 0.9102, 0.4931], ["O", 0.0777, 0.161, 0.3598], ["O", 0.2026, 0.3677, 0.1829], ["O", 0.6178, 0.1643, 0.0954], ["O", 0.9016, 0.5116, 0.8912], ["Ga", 0.0238, 0.9905, 0.7401], ["Lu", 0.3008, 0.4825, 0.0505], ["O", 0.6132, 0.12, 0.3721], ["O", 0.0171, 0.7769, 0.9933], ["O", 0.9079, 0.9858, 0.3809], ["O", 0.6346, 0.8702, 0.7024], ["O", 0.5325, 0.7066, 0.8362], ["Ga", 0.5354, 0.4204, 0.2656], ["O", 0.7411, 0.8863, 0.226], ["Lu", 0.3281, 0.001, 0.0903], ["Lu", 0.7594, 0.8425, 0.4186], ["O", 0.1992, 0.1902, 0.738], ["Lu", 0.5695, 0.324, 0.99], ["Ga", 0.1375, 0.6497, 0.6048], ["O", 0.2637, 0.117, 0.2154], ["O", 0.8107, 0.6588, 0.0604], ["O", 0.9246, 0.7823, 0.4965], ["O", 0.6515, 0.3903, 0.1608], ["O", 0.0831, 0.5895, 0.4653], ["O", 0.3947, 0.6567, 0.3996], ["Ga", 0.1029, 0.8566, 0.2292], ["Lu", 0.4643, 0.8758, 0.7875], ["O", 0.1597, 0.9328, 0.7982], ["O", 0.7142, 0.9855, 0.515], ["O", 0.9881, 0.7429, 0.2528], ["O", 0.5318, 0.7625, 0.1416], ["Lu", 0.6218, 0.6846, 0.9951], ["Lu", 0.2558, 0.2402, 0.5547], ["Ga", 0.6977, 0.5375, 0.4786], ["Lu", 0.9005, 0.7099, 0.8475], ["O", 0.0486, 0.0312, 0.5869], ["Lu", 0.3829, 0.5995, 0.7821], ["O", 0.4526, 0.2727, 0.2884], ["O", 0.2687, 0.3983, 0.4368], ["O", 0.7895, 0.2846, 0.9826], ["O", 0.739, 0.839, 0.9316], ["Ga", 0.5799, 0.8834, 0.2238], ["Ga", 0.2623, 0.8785, 0.6585], ["O", 0.7441, 0.0902, 0.7785], ["Ga", 0.751, 0.9307, 0.7872], ["O", 0.5554, 0.87, 0.384], ["O", 0.3564, 0.0088, 0.6946], ["O", 0.024, 0.3865, 0.3465], ["O", 0.1418, 0.9244, 0.3636], ["O", 0.9037, 0.8846, 0.7603], ["O", 0.377, 0.3373, 0.6554], ["O", 0.2384, 0.838, 0.1419], ["O", 0.8748, 0.2953, 0.7519], ["O", 0.6475, 0.501, 0.9439], ["Ga", 0.7725, 0.0967, 0.4032], ["Ga", 0.4898, 0.7491, 0.4778], ["Ga", 0.4918, 0.2419, 0.7306], ["Lu", 0.5184, 0.0184, 0.5169], ["O", 0.811, 0.6008, 0.3775], ["O", 0.5123, 0.5812, 0.6505], ["Ga", 0.2721, 0.062, 0.8298], ["Lu", 0.4028, 0.4988, 0.5208], ["O", 0.3631, 0.935, 0.9283], ["Ga", 0.0399, 0.2606, 0.7381], ["O", 0.1922, 0.0802, 0.9786], ["Ga", 0.2158, 0.0684, 0.363], ["O", 0.733, 0.4325, 0.5983], ["O", 0.0147, 0.9703, 0.1481], ["O", 0.073, 0.2923, 0.5808], ["Ga", 0.0607, 0.5105, 0.8536], ["Lu", 0.3652, 0.6811, 0.2085], ["O", 0.3487, 0.6635, 0.0129], ["Ga", 0.5415, 0.148, 0.2383], ["O", 0.1194, 0.3692, 0.8237], ["O", 0.3978, 0.3083, 0.06], ["Lu", 0.0303, 0.6201, 0.1168], ["O", 0.1431, 0.5755, 0.9697], ["O", 0.3907, 0.1907, 0.8521], ["O", 0.1508, 0.8108, 0.5744], ["O", 0.5601, 0.1665, 0.6145], ["Lu", 0.2152, 0.7824, 0.945], ["O", 0.9946, 0.1208, 0.8391], ["O", 0.6494, 0.6996, 0.5175], ["O", 0.0462, 0.6342, 0.7419], ["Ga", 0.9535, 0.6612, 0.4029], ["Ga", 0.3224, 0.2664, 0.197], ["Ga", 0.9744, 0.0832, 0.2587], ["O", 0.3039, 0.7663, 0.7791], ["O", 0.8287, 0.1601, 0.253], ["O", 0.8587, 0.061, 0.0128], ["Lu", 0.8556, 0.8555, 0.0811], ["O", 0.4291, 0.5129, 0.1876], ["O", 0.1836, 0.5899, 0.2296], ["O", 0.4276, 0.8428, 0.5871], ["O", 0.8413, 0.2149, 0.4845], ["Lu", 0.7534, 0.4595, 0.7832]]}, "run_times": ["r²SCAN and HSE06 on the channel's crystal in our DFT code (8 atoms): 8 s on 16 vCPUs (Intel Xeon).", "melt, quench and vibrations of the glass with PET-MAD, 6 runs (115 atoms): 1,586 to 1,708 s each on 4 vCPUs (AMD EPYC, Intel Xeon).", "r²SCAN relaxation of the glass in our DFT code, 6 runs (115 atoms): 341 to 1,049 s each on 16 vCPUs (Intel Xeon).", "levels of the glass in our DFT code, once with HSE06 and twice with dielectric-dependent PBE0, 6 runs (115 atoms): 651 to 1,281 s each on 16 vCPUs (Intel Xeon).", "melt and quench of the insulator on the channel with PET-MAD, 10 runs (285 atoms): 728 to 1,676 s each on 16 vCPUs (AMD EPYC, Intel Xeon).", "r²SCAN relaxation of the stack in our DFT code, 10 runs (381 atoms): 230 to 863 s each on 16 vCPUs (Intel Xeon)."]}